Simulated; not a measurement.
{"formula": "SrNiPaS3", "space_group": "Cmcm", "property": "magnetic ordering temperature, exchange couplings and magnons", "method": {"name": "r²SCAN fit to collinear orders' energies, with a classical Monte Carlo", "program": "The DFT code and UppASD 6.0.2", "known_error": "Our tests had too few crystals with such spins to give its error."}, "notes": ["The couplings are from the energies of collinear orders, with the relaxed crystal held. 12 runs were made, in cells of up to 24 atoms. The k-meshes have 40 to 80 points.", "The Curie–Weiss temperature is much rougher than an ordering temperature, and can have the wrong sign where couplings compete.", "With the same couplings, quantum spins S would have mean-field and Curie–Weiss temperatures (S + 1)/S times as large as these classical ones.", "The remaining notes are on the crystal's structure and ground state.", "Few compounds of Pa have been made, so a missing competing phase is likelier than usual.", "A partly filled 5f shell has several states in r²SCAN, and a calculation can end in one that is up to 0.1 eV per atom above the lowest, with another gap and another ranking of the magnetic orders.", "r²SCAN puts the filled 5f levels of protactinium too high and the empty ones too low, so the real gap may be much wider than r²SCAN's.", "The ground state's two gaps alone don't show whether spin–orbit coupling has inverted the bands.", "r²SCAN can choose the wrong magnetic order, or give one to a crystal that really has none."], "caution": "Some of these results are doubtful; see the notes after them.", "values": {"neel_temperature_K": null}, "structure": {"cell": {"a": 3.82, "b": 13.068, "c": 10.242}, "sites": [["Sr", "4c", 0, 0.2543, 0.25], ["Ni", "4c", 0, 0.5283, 0.25], ["Pa", "4a", 0, 0, 0], ["S", "4c", 0, 0.9309, 0.25], ["S", "8f", 0, 0.3618, 0.5777]], "relaxed_in": "r²SCAN", "starting_structure": "a calculated one from the Alexandria database"}, "ground_state": {"method": "r²SCAN", "program": "dft", "energy_above_hull_meV_per_atom": 30, "magnetic_order": "antiferromagnetic"}, "notes_on_the_results": {"notes": ["Because of the f moments of Pa, none of the figures below is given as a value.", "They are fitted to E = −Σ J e·e over pairs of unit vectors, so a positive J favours parallel spins. There are 4 couplings, out to 6.8 Å, which take in those of longer bonds. Of the couplings, 2 are too small to tell from none, and taken as none. The model lacks a coupling between spins two steps apart along a row of neighbours, at 7.6 Å, which no order in a merely doubled cell can show. The fit misses the energies by 1.4 meV per spin, where those energies span 120 meV per spin. So large a misfit could hide weak couplings that matter, so the results are rough. The spins are Pa 1.0 μB, by the orders' net moments. Spin–orbit coupling is left out, and the functional describes the f moments of Pa badly, so what follows may be far from the truth.", "The chief couplings in meV, each with the first atom's number of such neighbours and how their spins lie: Pa–Pa +59.5 (2 at 3.82 Å, parallel), −0.9 (4 at 6.39 Å, opposed).", "All of one atom's couplings add up to: Pa +123 meV. In such a sum each counts as positive where it favours this order. In the model, parallel spins lie 3.7 meV per spin above this order, with the structure held.", "In the model this order is stable against every small turn, so no spiral, canting or other order lies lower. But the coupling that the model lacks, two steps along a row, can turn such an order into a spiral, and usually lowers the ordering temperature. So a spiral isn't ruled out for the crystal.", "In a classical Monte Carlo (UppASD) it orders at 66 K, against 475 K in mean field. Its couplings of over a twentieth of the strongest join the spins only into chains. The Monte Carlo's figure then rests on what little holds the order together, and on the shape of the sample that was simulated, so it isn't given as a value. Whether and where the real crystal orders would also depend on quantum fluctuations and on the anisotropy, which is left out. The Curie–Weiss temperature is +446 K for these classical spins.", "Magnons, by UppASD's linear spin-wave theory without anisotropy: their band is 483 meV wide, and long waves travel at 25 km/s in the fastest direction. The long waves' speed in the slowest direction couldn't be settled. The highest magnons lie above this calculation's gap of about 0.26 eV, though the theory assumes that they lie far below the electrons' own excitations. So their bandwidth may be far too high.", "The remaining notes are on the crystal's structure and ground state.", "The ground state's moments on protactinium are the spins alone, without the orbital moments that spin–orbit coupling brings. The real moments on protactinium, and their order, may be quite different, or they may vanish."]}, "run_times": {"this_property": ["r²SCAN single point, 10 runs (24 atoms, 40 k-points, spin-polarised): 17 to 51 s each on 16 vCPUs, summing to 4.8 min.", "r²SCAN single point, 2 runs (12 atoms, 80 k-points, spin-polarised): 31 to 33 s each on 4 vCPUs (Intel Xeon).", "UppASD, classical Heisenberg Monte Carlo temperature scan with the model's ground state and spin waves (4 spins and 12 couplings per cell, supercells of some thousands of spins): 24 s on 16 vCPUs (Intel Xeon).", "Together these used 87 vCPU-minutes."]}}